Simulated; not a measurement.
{"formula": "Y2O2Te", "space_group": "I4/mmm", "property": "phonon spectrum", "method": {"name": "harmonic phonons by finite displacements in r²SCAN", "program": "Our DFT code for the forces and phonopy 4.13 for the interpolation, with our own scripts for the force constants and sums", "known_error": "In our tests of r²SCAN, 11 of 136 crystals with a measured structure had an imaginary mode, and in 7 crystals whose lowest mode was at 20i to 73i cm⁻¹, VASP's lay within 9 cm⁻¹ of it."}, "notes": ["The force constants are from frozen waves at 10 distinct wavevectors, on a superlattice that is at least 11 Å across.", "The LO–TO splitting is from Born charges and ε∞ found by perturbation theory in our DFT code with r²SCAN.", "The optical frequencies at Γ are without the shift of the longitudinal modes.", "The zone's boundary is listed only where a wave doubles the cell.", "The dispersion's lines are in the reciprocal axes of the conventional cell, and run from Γ up to the wave that doubles the primitive cell. A point with * is interpolated, which is least sure for the lowest branches, and can make a real mode imaginary. At ζ = 0 the longitudinal modes have their shift for that direction.", "A negative frequency is an imaginary one.", "Wavevectors q are in the reciprocal axes of the conventional cell.", "The values leave out spin–orbit coupling.", "The remaining notes are on the crystal's structure and ground state.", "The gap in r²SCAN is typically 20 to 30% too narrow, by our tests."], "caution": "Some of these results are doubtful; see the notes after them.", "values": {"has_imaginary_modes": true, "most_imaginary_frequency_cm-1": -37, "most_imaginary_at": "q = (1/2, 0, 1/2)", "highest_frequency_cm-1": 594, "optical_frequencies_at_gamma_cm-1": [66, 66, 114, 162, 162, 249, 354, 370, 370, 442, 516, 516], "highest_longitudinal_frequency_at_gamma_cm-1": 566, "frequencies_at_zone_boundary_cm-1": {"q = (1/2, 0, 1/2)": [-37, 88, 106, 117, 120, 133, 136, 232, 253, 368, 383, 449, 451, 514, 528], "q = (0, 0, 1)": [40, 40, 54, 54, 108, 114, 160, 160, 238, 353, 373, 373, 516, 516, 566], "q = (1/2, 1/2, 0)": [86, 88, 94, 138, 149, 157, 178, 260, 267, 334, 338, 338, 340, 584, 594]}, "dispersion_cm-1": {"(ζ, 0, 0)": {"ζ = 0": [0, 0, 0, 66, 99, 114, 162, 162, 249, 354, 370, 442, 499, 516, 516], "ζ = 1/4*": [34, 47, 92, 94, 110, 133, 155, 198, 235, 352, 395, 411, 500, 511, 529], "ζ = 1/2": [-37, 88, 107, 108, 129, 133, 136, 230, 254, 375, 376, 450, 451, 520, 521], "ζ = 3/4*": [39, 88, 89, 89, 102, 105, 152, 218, 226, 355, 393, 458, 469, 498, 526], "ζ = 1": [40, 40, 54, 54, 108, 114, 160, 160, 238, 353, 373, 373, 516, 516, 566]}, "(ζ, ζ, 0)": {"ζ = 0": [0, 0, 0, 66, 99, 114, 162, 162, 249, 354, 370, 442, 499, 516, 516], "ζ = 1/8*": [31, 51, 66, 73, 111, 125, 165, 180, 239, 349, 367, 425, 498, 518, 534], "ζ = 1/4": [65, 81, 87, 96, 107, 154, 167, 218, 244, 341, 359, 392, 445, 555, 560], "ζ = 3/8*": [86, 87, 94, 122, 126, 166, 166, 253, 258, 334, 346, 358, 375, 578, 584], "ζ = 1/2": [86, 88, 94, 138, 149, 157, 178, 260, 267, 334, 338, 338, 340, 584, 594]}, "(0, 0, ζ)": {"ζ = 0": [0, 0, 0, 66, 66, 144, 162, 162, 249, 354, 370, 370, 516, 516, 566], "ζ = 1/4*": [13, 13, 32, 65, 65, 142, 162, 162, 247, 354, 370, 370, 516, 516, 566], "ζ = 1/2": [25, 25, 62, 62, 62, 137, 161, 161, 243, 353, 372, 372, 516, 516, 566], "ζ = 3/4*": [35, 35, 58, 58, 89, 127, 160, 160, 239, 353, 373, 373, 516, 516, 566], "ζ = 1": [40, 40, 54, 54, 108, 114, 160, 160, 238, 353, 373, 373, 516, 516, 566]}}, "density_of_states": {"bin_width_cm-1": 40, "percent_of_modes": [2, 8, 21, 11, 6, 6, 6, 0, 8, 9, 5, 3, 4, 7, 4], "percent_imaginary": 0.7}, "mean_frequency_cm-1": null, "zero_point_energy_meV_per_atom": null, "vibrational_entropy_J_per_K_mol_atoms": null, "isochoric_heat_capacity_J_per_K_mol_atoms": null}, "structure": {"cell": {"a": 3.924, "c": 12.464}, "sites": [["Y", "4e", 0, 0, 0.3367], ["O", "4d", 0, 0.5, 0.25], ["Te", "2a", 0, 0, 0]], "relaxed_in": "r²SCAN", "starting_structure": "a calculated one from the Materials Project"}, "ground_state": {"method": "r²SCAN", "program": "our DFT code", "energy_above_hull_meV_per_atom": 0, "magnetic_order": "none"}, "notes_on_the_results": {"notes": ["There are imaginary modes at 2 of the 10 wavevectors that were calculated. The lowest calculated mode is 37i cm⁻¹ at q = (1/2, 0, 1/2). It has 100% of its kinetic energy on Te, and moves the atoms mostly perpendicular to c. Te moves furthest. So the crystal would distort at 0 K, unless zero-point motion prevents it. Heat can make such a structure stable, which harmonic phonons can't show.", "The sums over the modes don't count as values, since they need every mode to be real. With every imaginary mode, which is 0.7% of all, taken as a real one of the same size, the sums over the zone give a mean frequency of 258 cm⁻¹, a zero-point energy of 47.9 meV per atom, and at 298 K an entropy of 28.0 and a heat capacity of 21.3 J/(K·mol of atoms). The lowest gap in the spectrum runs from 267 to 333 cm⁻¹."]}, "run_times": {"this_property": ["Our DFT code, r²SCAN single point, 18 runs: from 14 s (5 atoms, 256 k-points) to 49 s (10 atoms, 128 k-points) on 4 vCPUs, summing to 9.0 min.", "Our DFT code, r²SCAN single point, 18 runs (20 atoms, 64 k-points): 17 to 25 s each on 16 vCPUs, summing to 6.1 min.", "Our DFT code, r²SCAN DFPT permittivity and Born charges with their ground state (5 atoms, 147 k-points, further k-points of its own for the field's response): 15 s on 4 vCPUs (AMD EPYC 9R45).", "phonopy, phonon spectrum and thermal properties from given force constants (5 atoms): 2 s on 4 vCPUs (Intel Xeon).", "phonopy, phonon density of states from given force constants (5 atoms): 2 s on 4 vCPUs (Intel Xeon).", "phonopy, phonon dispersion from given force constants (5 atoms): 1 s on 4 vCPUs (Intel Xeon).", "Together these used 2.2 vCPU-hours."]}}